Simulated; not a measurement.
{"formula": "Al4Sb3As", "space_group": "P-43m", "property": "a dopant's or impurity's charge states, levels and formation energy", "of": {"defect": "P on Al's site"}, "series": ["Guests on Al's site in Al4Sb3As (P-43m)", "P on Al's site in different crystals"], "results": {"r²SCAN+rVV10": {"method": {"name": "r²SCAN+rVV10 supercell at one k-point, searched from several starting structures in PBEsol, corrected for its size, and set against HSE06's band edges, with the energies of the states that are stable or nearly so from a larger supercell of 96 atoms at four k-points", "program": "VASP 6.6.1 for the supercells and the alignment of the band edges, and our DFT code for the host's permittivities, gap in HSE06 and competing phases, with our own scripts for the search, the relaxations and the size correction", "known_error": "As it's run here, against 16 measured levels of s and p elements on a site (12 in Si or Ge), this method was 0.09 eV off on average, or 7% of the gap (34% at worst), where guessing mid-gap is 31% off. That passed our mark. It gave no value for 2 more. The tests of the method as it's run here weren't blind: the calculation, and our rules for which values count, were refined after results on those cases had been seen, though nothing was fitted to them. Formation energies were checked only for 8 interstitial 3d metals in Si, and were 0.43 eV (16%) from measured ones on average, and mostly too low.", "formation_energies": "They are VASP's, all raised by 0.03 eV, which is our DFT code's difference from it on single points at a charge of 0, each with its own elements. That is because VASP's PAW files here are lighter."}, "values": {"host_band_gap_in_HSE06_eV": 1.42, "stable_charges": [2, 1, 0], "transition_levels": [{"charges": "+2/+1", "above_valence_band_eV": 0.28, "below_conduction_band_eV": 1.15}, {"charges": "+1/0", "above_valence_band_eV": 0.69, "below_conduction_band_eV": 0.73}], "formation_energy_with_fermi_level_at_valence_band_top_eV": {"+2": 1.72, "+1": 2.0, "0": 2.69, "-1": 4.46, "-2": 6.21}, "formation_energy_with_fermi_level_in_mid_gap_eV": 2.69, "growth_for_these_energies": {"favours_the_defect": "most", "chemical_potentials_from_elements_at_0_K_eV": {"P": -0.98, "Al": -0.48}, "in_equilibrium_with": ["the phases into which the crystal would decompose, in its place", "elemental Sb", "solid AlSb from the Materials Project", "solid AlP from the Materials Project"]}, "unpaired_electrons": {"+2": 0, "+1": 1, "0": 0}}, "bader_charges": {"method": "Bader's partition of r²SCAN+rVV10's density in our DFT code, on VASP's structures and spins, in units of e. They are usually much smaller than formal charges.", "by_the_cell's_charge": {"+2": {"guest": -0.42, "atom_that_it_replaces": 1.91, "nearest_neighbours": [{"element": "Sb", "count": 3, "mean_charge": -0.99, "in_the_perfect_crystal": -1.87}, {"element": "As", "count": 1, "mean_charge": -1.23, "in_the_perfect_crystal": -2.03}]}, "+1": {"guest": -0.36, "atom_that_it_replaces": 1.91, "nearest_neighbours": [{"element": "Sb", "count": 3, "mean_charge": -1.11, "in_the_perfect_crystal": -1.87}, {"element": "As", "count": 1, "mean_charge": -1.48, "in_the_perfect_crystal": -2.03}]}, "0": {"guest": -0.3, "atom_that_it_replaces": 1.91, "nearest_neighbours": [{"element": "Sb", "count": 3, "mean_charge": -1.22, "in_the_perfect_crystal": -1.87}, {"element": "As", "count": 1, "mean_charge": -1.73, "in_the_perfect_crystal": -2.03}]}}}, "second_code": {"method": "Our DFT code repeated the stable states in r²SCAN+rVV10 as single points on VASP's structures and spins, with its own PAW files and its own energies of the elements. It then searched each for a lower electronic state, with the spin free and the atoms held. The structures, the band edges, any change in a larger supercell and any hydrogen-like estimate are taken from the first calculation, so those aren't checked.", "levels_above_valence_band": {"(+2/+1)": {"VASP_eV": 0.28, "dft_eV": 0.29, "difference_as_percent_of_the_gap": 0.8}, "(+1/0)": {"VASP_eV": 0.69, "dft_eV": 0.71, "difference_as_percent_of_the_gap": 0.8}}, "formation_energy_from_the_elements_in_mid_gap": {"VASP_eV": 2.16, "dft_eV": 2.19, "difference_as_percent": 1.4}, "search_by_charge": {"+2": "It found no state more than 0.05 eV lower.", "+1": "It found no state more than 0.05 eV lower.", "0": "It found no state more than 0.05 eV lower."}}, "g0w0": {"method": "Our DFT code ran G₀W₀ from r²SCAN, without spin–orbit coupling, on the host's own cell, with a k-mesh of 4×4×4, and on the defect's closed shells, with the supercell's 48 sites and one k-point. A closed shell's quasiparticle gives the level with the atoms held, and our own code corrects that for the cell's size, taking its charge as a point. VASP's energy of the relaxation that follows is added where an electron leaves, and subtracted where one arrives. A level that takes several electrons at once is the mean of its steps. These levels weren't converged in the cell's size or checked against measurements, and a d or f level can depend strongly on the functional from which G₀W₀ starts.", "host's_gap_eV": 1.66, "levels": {"(+2/+1)": {"r²SCAN+rVV10's_level_as_percent_of_HSE06's_gap": 20, "G₀W₀'s_level_above_its_valence_band_eV": 0.38, "as_percent_of_its_gap": 23, "steps": [{"from_charge": 2, "to_charge": 1, "G₀W₀'s_level_with_the_atoms_held_eV": 0.64, "r²SCAN+rVV10's_relaxation_energy_eV": 0.19, "change_in_a_larger_supercell_eV": -0.07}]}, "(+1/0)": {"r²SCAN+rVV10's_level_as_percent_of_HSE06's_gap": 49, "G₀W₀'s_level_above_its_valence_band_eV": 0.75, "as_percent_of_its_gap": 45, "steps": [{"from_charge": 0, "to_charge": 1, "G₀W₀'s_level_with_the_atoms_held_eV": 0.66, "r²SCAN+rVV10's_relaxation_energy_eV": 0.1, "change_in_a_larger_supercell_eV": -0.01}]}}}}, "HSE06": {"method": {"name": "HSE06 supercell at one k-point, with the atoms relaxed from where r²SCAN+rVV10 left them after a search in PBEsol, and corrected for its size, with r²SCAN+rVV10's changes of energy in a larger supercell of 96 atoms at four k-points", "program": "Our DFT code, after the semilocal runs in VASP 6.6.1, with our own scripts for the search, the relaxations and the size correction", "known_error": "As it's run here, against 18 measured levels of s and p elements on a site (13 in Si or Ge), this method was 0.08 eV off on average, or 9% of the gap (36% at worst), and mostly too high, where guessing mid-gap is 32% off. That passed our mark. The tests of the method as it's run here weren't blind: the calculation, and our rules for which values count, were refined after results on those cases had been seen, though nothing was fitted to them."}, "values": {"host_band_gap_eV": 1.42, "stable_charges": [2, 1, 0], "transition_levels": [{"charges": "+2/+1", "above_valence_band_eV": 0.29, "below_conduction_band_eV": 1.14}, {"charges": "+1/0", "above_valence_band_eV": 0.64, "below_conduction_band_eV": 0.78}]}}, "DD-RSH-CAM": {"method": {"name": "DD-RSH-CAM supercell at one k-point, with the atoms relaxed from where r²SCAN+rVV10 left them after a search in PBEsol, and corrected for its size, with r²SCAN+rVV10's changes of energy in a larger supercell of 96 atoms at four k-points", "program": "Our DFT code, after the semilocal runs in VASP 6.6.1, with our own scripts for the search, the relaxations and the size correction", "known_error": "As it's run here, against 16 measured levels of s and p elements on a site (13 in Si or Ge), this method was 0.10 eV off on average, or 10% of the gap (42% at worst), and mostly too high, where guessing mid-gap is 31% off. That passed our mark. It gave no value for 2 more. The tests of the method as it's run here weren't blind: the calculation, and our rules for which values count, were refined after results on those cases had been seen, though nothing was fitted to them."}, "values": {"host_band_gap_eV": 1.47, "stable_charges": [2, 1, 0], "transition_levels": [{"charges": "+2/+1", "above_valence_band_eV": 0.31, "below_conduction_band_eV": 1.16}, {"charges": "+1/0", "above_valence_band_eV": 0.66, "below_conduction_band_eV": 0.81}]}}}, "formation_energy_from_the_elements_in_mid_gap": {"about": "The guest comes from its element at 0 K, and any atom that it replaces returns to its own, so no compound limits their chemical potentials. The Fermi level is in the middle of HSE06's gap, and each method has its own lowest charge there. The elements have r²SCAN's structures and magnetic orders in each method, but for weak moments and moves worth under 0.05 eV, and any change that r²SCAN found in a larger supercell is added in each. Unless it's noted otherwise, the r²SCAN and rev-vdW-DF2 values are VASP's, shifted by our DFT code's difference from it on single points in r²SCAN. The HSE06 value comes from the same code and supercells as its levels, with no dispersion forces. The rev-vdW-DF2 value comes from single points in VASP on r²SCAN's structures and spins, at each charge within 0.5 eV of the lowest in r²SCAN. HSE06's and rev-vdW-DF2's formation energies haven't been checked against measurements.", "r²SCAN+rVV10": {"program": "VASP, shifted towards our DFT code", "charge": 0, "energy_eV": 2.19}, "HSE06": {"program": "our DFT code", "charge": 0, "energy_eV": 2.28, "by_charge_with_fermi_level_at_valence_band_top_eV": {"+2": 1.35, "+1": 1.64, "0": 2.28}}, "rev-vdW-DF2": {"program": "VASP, shifted towards our DFT code", "charge": 0, "energy_eV": 1.93}, "agreement": {"on_the_sign": "they agree", "spread_eV": 0.35, "spread_as_percent_of_the_mean_size": 16}}, "explaining_quantities": {"about": "These are for the first supercell, and the charges that came out stable, except those whose energy is only an estimate. Each functional relaxes from the last one's structure, and stops once it's predicted to gain under 8 meV more (16 in r²SCAN, after its first step), so distances may be a few hundredths of an Å off its own minimum, or still the last one's. One k-point can split bonds that should be equal, by as much as 6% for a soft centre in a narrow gap, and so a splitting of that size doesn't show a real distortion. A guest's move off its site may be false too. Orbitals are Kohn–Sham ones at the supercell's one k-point, which misses the band edges, and count from that functional's own valence-band top with no correction for the cell's charge, so they aren't transition levels. The nearest atoms needn't all be bonded.", "host_band_edges_on_r²SCAN+rVV10's_structure_with_the_mean_potentials_aligned": {"r²SCAN+rVV10": {"valence_band_top_eV": 0.0, "conduction_band_bottom_eV": 1.13}, "HSE06": {"valence_band_top_eV": -0.26, "conduction_band_bottom_eV": 1.17}}, "host_static_permittivity_in_r²SCAN_principal_values": [11.3, 11.3, 11.3], "r²SCAN+rVV10": {"moments_and_shares": "within VASP's atomic spheres", "nearest_atoms_of_the_replaced_atom_Å": {"As": [2.51], "Sb": [2.65, 2.65, 2.65]}, "by_charge": {"+2": {"no_atom_moved_in_this_functional": true, "nearest_atoms_Å": {"As": [2.44], "Sb": [2.59, 2.6, 2.6]}, "guest_off_its_site_Å": 0.04, "largest_move_of_a_host_atom_Å": 0.1, "the_cell's_moment_μB": 0, "highest_filled_orbital": {"eV": -0.57, "percent_on_the_guest": 0}, "lowest_empty_orbital": {"eV": 0.57, "percent_on_the_guest": 21}}, "+1": {"no_atom_moved_in_this_functional": true, "nearest_atoms_Å": {"Sb": [2.6, 2.61, 2.61], "As": [2.62]}, "guest_off_its_site_Å": 0.07, "largest_move_of_a_host_atom_Å": 0.07, "the_cell's_moment_μB": 1, "moment_on_the_guest_μB": 0.09, "highest_filled_orbital": {"eV": 0.3, "percent_on_the_guest": 20}, "lowest_empty_orbital": {"eV": 0.69, "percent_on_the_guest": 20}}, "0": {"no_atom_moved_in_this_functional": true, "nearest_atoms_Å": {"Sb": [2.61, 2.61, 2.61], "As": [2.77]}, "guest_off_its_site_Å": 0.09, "largest_move_of_a_host_atom_Å": 0.18, "the_cell's_moment_μB": 0, "highest_filled_orbital": {"eV": 0.49, "percent_on_the_guest": 19}, "lowest_empty_orbital": {"eV": 1.45, "percent_on_the_guest": 16}}}}, "HSE06": {"moments_and_shares": "Hirshfeld's and Voronoi's, in our DFT code", "nearest_atoms_of_the_replaced_atom_Å": {"As": [2.51], "Sb": [2.65, 2.65, 2.65]}, "by_charge": {"+2": {"nearest_atoms_Å": {"As": [2.44], "Sb": [2.59, 2.59, 2.59]}, "guest_off_its_site_Å": 0.02, "largest_move_of_a_host_atom_Å": 0.1, "the_cell's_moment_μB": 0, "highest_filled_orbital": {"eV": -0.61, "percent_on_the_guest": 0}, "lowest_empty_orbital": {"eV": 0.97, "percent_on_the_guest": 12}}, "+1": {"nearest_atoms_Å": {"Sb": [2.59, 2.59, 2.6], "As": [2.65]}, "guest_off_its_site_Å": 0.07, "largest_move_of_a_host_atom_Å": 0.07, "the_cell's_moment_μB": 1, "moment_on_the_guest_μB": 0.12, "highest_filled_orbital": {"eV": 0.38, "percent_on_the_guest": 14}, "lowest_empty_orbital": {"eV": 1.05, "percent_on_the_guest": 12}}, "0": {"nearest_atoms_Å": {"Sb": [2.57, 2.57, 2.57], "As": [2.95]}, "guest_off_its_site_Å": 0.2, "largest_move_of_a_host_atom_Å": 0.24, "the_cell's_moment_μB": 0, "highest_filled_orbital": {"eV": 0.49, "percent_on_the_guest": 13}, "lowest_empty_orbital": {"eV": 1.76, "percent_on_the_guest": 10}}}}, "DD-RSH-CAM": {"moments_and_shares": "Hirshfeld's and Voronoi's, in our DFT code", "nearest_atoms_of_the_replaced_atom_Å": {"As": [2.51], "Sb": [2.65, 2.65, 2.65]}, "by_charge": {"+2": {"no_atom_moved_in_this_functional": true, "nearest_atoms_Å": {"As": [2.44], "Sb": [2.59, 2.6, 2.6]}, "guest_off_its_site_Å": 0.04, "largest_move_of_a_host_atom_Å": 0.1, "the_cell's_moment_μB": 0, "highest_filled_orbital": {"eV": -0.61, "percent_on_the_guest": 0}, "lowest_empty_orbital": {"eV": 1.02, "percent_on_the_guest": 12}}, "+1": {"no_atom_moved_in_this_functional": true, "nearest_atoms_Å": {"Sb": [2.6, 2.6, 2.6], "As": [2.63]}, "guest_off_its_site_Å": 0.07, "largest_move_of_a_host_atom_Å": 0.07, "the_cell's_moment_μB": 1, "moment_on_the_guest_μB": 0.11, "highest_filled_orbital": {"eV": 0.36, "percent_on_the_guest": 13}, "lowest_empty_orbital": {"eV": 1.11, "percent_on_the_guest": 11}}, "0": {"nearest_atoms_Å": {"Sb": [2.6, 2.6, 2.6], "As": [2.81]}, "guest_off_its_site_Å": 0.11, "largest_move_of_a_host_atom_Å": 0.19, "the_cell's_moment_μB": 0, "highest_filled_orbital": {"eV": 0.51, "percent_on_the_guest": 12}, "lowest_empty_orbital": {"eV": 1.84, "percent_on_the_guest": 9}}}}}, "structure": {"host": {"relaxed_in": "r²SCAN+rVV10", "relaxed_by": "our DFT code", "cell": {"a": 6.035}, "sites": [["Al", "4e", 0.2401, 0.2401, 0.2401], ["Sb", "3c", 0, 0.5, 0.5], ["As", "1a", 0, 0, 0]], "starting_structure": "an ordered model of a disordered alloy, made by putting other elements into a structure from the Materials Project or the Crystallography Open Database and relaxing it with the learned potential PET-OMat"}, "defect_in_r²SCAN+rVV10": {"supercell_vectors_Å": [[-6.035, -6.035, 6.035], [-6.035, 6.035, 6.035], [-6.035, 0.0, -12.07]], "the_16_nearest_atoms_from_the_guest_by_charge_Å": {"+2": [["As", -1.42, -1.4, -1.41], ["Sb", 1.52, 1.5, -1.47], ["Sb", -1.49, 1.5, 1.51], ["Sb", 1.52, -1.47, 1.51], ["Al", 0.03, -2.9, -2.91], ["Al", -2.92, -2.9, 0.04], ["Al", -2.92, 0.04, -2.91], ["Al", -0.11, 3.1, -2.9], ["Al", -2.92, 3.1, -0.11], ["Al", -0.08, -2.91, 3.14], ["Al", 3.14, -2.92, -0.1], ["Al", 3.13, -0.11, -2.93], ["Al", -2.92, -0.11, 3.14], ["Al", 0.03, 3.09, 3.1], ["Al", 3.11, 3.09, 0.04], ["Al", 3.13, 0.03, 3.12]], "+1": [["Sb", 1.54, 1.52, -1.44], ["Sb", -1.44, 1.52, 1.55], ["Sb", 1.54, -1.45, 1.53], ["As", -1.51, -1.53, -1.51], ["Al", -2.95, -0.05, -2.94], ["Al", -0.04, -2.95, -2.95], ["Al", -2.95, -2.96, -0.04], ["Al", -0.09, 3.07, -2.9], ["Al", -2.91, 3.07, -0.08], ["Al", -0.08, -2.91, 3.09], ["Al", 3.1, -2.92, -0.08], ["Al", 3.1, -0.09, -2.92], ["Al", -2.93, -0.09, 3.1], ["Al", 0.02, 3.1, 3.12], ["Al", 3.13, 3.11, 0.01], ["Al", 3.14, -0.01, 3.13]], "0": [["Sb", 1.54, -1.43, 1.55], ["Sb", 1.58, 1.54, -1.4], ["Sb", -1.4, 1.54, 1.58], ["As", -1.58, -1.65, -1.58], ["Al", -2.96, -0.15, -2.95], ["Al", -0.06, 3.03, -2.89], ["Al", -2.9, 3.04, -0.05], ["Al", -0.09, -2.92, 3.06], ["Al", -0.1, -3.01, -2.97], ["Al", 3.08, -0.09, -2.9], ["Al", -2.93, -0.08, 3.06], ["Al", 3.07, -2.93, -0.07], ["Al", -2.98, -3.02, -0.09], ["Al", 0.02, 3.11, 3.16], ["Al", 3.16, 3.12, 0.0], ["Al", 3.14, -0.05, 3.15]]}}}, "notes": {"on all the methods": ["Charges from +2 to −4 were calculated, in a supercell of 48 atoms whose images lie 10.5 Å apart. There, at one mean-value k-point, away from Γ, VASP relaxed 61 defect structures with PBEsol, and then, with r²SCAN+rVV10, the best at each charge that the defect held. A relaxation stops, often at its first step in the second functional, once it is predicted to gain under 4 meV more in the first or 8 meV in the second (16 after its first step), and that gain is counted. One that runs out of steps may have up to 50 meV left. The size correction (after Kumagai and Oba) uses a static permittivity of 11.3. Of the structures in PBEsol, 24 began from random distortions, at charges of +2, +1, 0 and −1. Where PBEsol left other forms near the best there, the lowest few were relaxed in r²SCAN+rVV10 too. Last, seven in PBEsol began from the best structure of a nearby charge. That stage found no clearly lower state that is counted.", "Only the nearest neighbours are listed, so longer bonds may be left out.", "Every value leaves out spin–orbit coupling, which in r²SCAN+rVV10 narrows the host's gap by 0.18 eV (16%).", "The host was relaxed with its symmetry kept. On a coarser k-mesh that both codes took, VASP's gap with the supercell's PAW files differs from our DFT code's in HSE06 by +0.018 eV (+1.3%), and in DD-RSH-CAM by +0.088 eV (+6.0%). The conduction-band bottom is set by our DFT code's gap, so depths below it from VASP's cells would change by as much against VASP's own.", "DD-RSH-CAM's share of exact exchange comes from the electronic permittivity in r²SCAN, and wasn't made self-consistent. Fitted to the screening in the random-phase approximation on r²SCAN's bands, its inverse range is 1.16 Å⁻¹.", "The search can still miss a lower structure. In 91 settled defects of a random sample, twelve further random starting structures at each charge that they held lowered the least energy at some Fermi level by over 0.1 eV in 11, in r²SCAN's first supercell. The median of those falls was 0.4 eV (17% of the gap), and the largest 1.9 eV. Counting unstable charges too, 27 of 424 states fell by over 0.1 eV. This record's values include no such further random structures.", "To scale any error here, 0.1 eV is 7% of this crystal's gap in HSE06. The tests and other runs of ours that the methods' notes cite mostly used earlier builds of the programs."], "on r²SCAN+rVV10": ["Aligned by the mean electrostatic potential, HSE06's valence-band top lies 0.26 eV below r²SCAN+rVV10's, and its conduction-band bottom 0.04 eV above r²SCAN+rVV10's, whose gap is 1.13 eV with the supercell's settings. Unless it is said below, a deep level stays put while those edges move, so its depth changes by that edge's shift.", "With r²SCAN+rVV10, VASP also relaxed the states that are stable or nearly so in a larger supercell, of 96 atoms whose images lie 14.8 Å apart, and corrected them likewise. That changed their energies by +0.05 eV at +2, −0.02 eV at +1, −0.03 eV at 0 and +0.04 eV at −1. In that cell they and the perfect crystal were last relaxed with four k-points in place of one, which by itself changed their energies by up to 0.09 eV, except that a state with a trapped or a widely spread carrier kept one, and takes that change from a state without it. The results include those changes, while the structures and the relaxation that follows a capture are the first cell's. Any other charge takes the change of the nearest one that was repeated. Counting from the valence-band top, the first cell alone gave (+2/+1) at 0.35 eV; (+1/0) at 0.70 eV.", "No negative state was found to be stable in the gap (though the crossing (0/−1) lies only 0.35 eV inside the conduction band).", "At a charge of +2, it has 1 As at 2.44 Å and 3 Sb at 2.60 Å, where Al had 1 As at 2.51 Å and 3 Sb at 2.65 Å. At a charge of +1, with one unpaired electron and 52% of the atoms' spin on one As and one P, it has 3 Sb at 2.61 Å and 1 As at 2.62 Å, where Al had 1 As at 2.51 Å and 3 Sb at 2.65 Å. At a charge of 0, it has 3 Sb at 2.61 Å and 1 As at 2.77 Å, where Al had 1 As at 2.51 Å and 3 Sb at 2.65 Å.", "At a charge of −2 it or the atoms near it can rearrange, but the best such structure that was found misses being stable by 0.67 eV where it comes nearest: it has 1 As at 2.52 Å, 1 Al at 2.58 Å and 2 Sb at 2.67 to 2.77 Å, where Al had 1 As at 2.51 Å and 3 Sb at 2.65 Å (of which 1 Sb is now 3.34 Å away), and lies 1.1 Å off the site.", "These energies put the crystal 26 meV per atom above its competing phases of other formulas, which is within the functional's error, so it is taken as level with them, which narrows the chemical potentials' range or fixes them.", "At a charge of +1 the defect can capture an electron from the conduction-band bottom, which frees 0.73 eV. The atoms then move, by 2.6 amu^½ Å in mass-weighted distance, and give 0.17 eV to phonons, so the emission peaks at 0.56 eV. Of that relaxation, 0.02 eV is the correction for the cell's size, mostly for the ions' polarisation beyond it. The motion and its forces are only those within the cell. By the forces that set off that motion, the phonons' mean energy is 23 meV, and so the Huang–Rhys factor is 7.1. That makes the band 0.15 eV wide at half its height in the cold, and 0.22 eV at 300 K. The two states' parabolas cross 0.48 eV up, which is the classical barrier to capture without light. Any error in HSE06's gap passes into these energies. Stiff modes rule the phonons' mean energy, so the Huang–Rhys factor is a lower bound. In our tests of an earlier version of this method in GaN, emission peaks were 0.15 to 0.9 eV too low, or 4 to 26% of its gap.", "That near the valence-band top, and at so high a charge, (+2/+1) may not lie in the gap at all, given the error of the correction for the cell's size.", "With the Fermi level at the valence-band top, the formation energy is 8.21 eV at a charge of −3 and 9.94 eV at −4. By these runs those charges are never stable, and in a larger cell the defect may not keep them.", "At a charge of −1, where it isn't stable, the last carriers may be the band's own, which only so small a cell holds near the defect.", "The chemical potentials rest on energies at 0 K in r²SCAN+rVV10, by our DFT code, of the elements, the host and any competing phases, each relaxed within its symmetry and searched for lower magnetic states in small cells. Those phases were picked from lists of known and predicted crystals by earlier calculations and learned potentials' estimates, so one may have been missed. Unmeasured cells that seem to be only the host with a little of the guest weren't counted."], "on HSE06": ["Our DFT code then relaxed the perfect cell and seven of the defect's structures in HSE06, on the same lattice but without dispersion forces. The perfect cell's atoms moved by up to 0.01 Å, which gained 0.00 eV, and the defect's structures were given the same moves beforehand. The valence-band top and the gap of 1.42 eV are HSE06's by our DFT code for the crystal's own cell, whose atoms were relaxed likewise, but on a k-mesh and with its symmetry kept. That hardly changed the gap.", "At each structure's end our DFT code searched for a lower electronic state, with the net spin free. The atoms were held in that search, so it can miss a state that is lower only once they have moved. For the states that count it found none more than 0.03 eV lower.", "With r²SCAN+rVV10, VASP also relaxed the states that are stable or nearly so in a larger supercell, of 96 atoms whose images lie 14.8 Å apart, and corrected them likewise. That changed their energies by +0.05 eV at +2, −0.02 eV at +1, −0.03 eV at 0 and +0.04 eV at −1. In that cell they and the perfect crystal were last relaxed with four k-points in place of one, which by itself changed their energies by up to 0.09 eV, except that a state with a trapped or a widely spread carrier kept one, and takes that change from a state without it. HSE06 wasn't run in that cell, and its energies at those charges are given the same changes. Any other charge takes the change of the nearest one that was repeated.", "As the Fermi level rises through the gap, the defect's charge goes from +2 to +1, then 0. (+2/+1) lies 0.29 eV above the valence-band top and 1.14 eV below the conduction-band bottom. (+1/0) lies 0.64 eV above the valence-band top and 0.78 eV below the conduction-band bottom. No negative state was found to be stable in the gap (though the crossing (0/−1) lies only 0.32 eV inside the conduction band).", "Counting from the valence-band top, the study from r²SCAN+rVV10's energies, in the same gap, has (+2/+1) at 0.28 eV; (+1/0) at 0.69 eV.", "At a charge of +2, it has 1 As at 2.44 Å and 3 Sb at 2.59 Å, where Al had 1 As at 2.52 Å and 3 Sb at 2.65 Å. At a charge of +1, with one unpaired electron and 39% of the atoms' spin on one As and one P, it has 3 Sb at 2.60 Å and 1 As at 2.65 Å, where Al had 1 As at 2.52 Å and 3 Sb at 2.65 Å. At a charge of 0, it has 3 Sb at 2.57 Å and 1 As at 2.95 Å, where Al had 1 As at 2.52 Å and 3 Sb at 2.65 Å.", "At a charge of −2 it can rearrange, but the best such structure that was found misses being stable by 0.66 eV where it comes nearest: it has 1 As at 2.52 Å, 1 Al at 2.59 Å and 2 Sb at 2.65 to 2.76 Å, where Al had 1 As at 2.52 Å and 3 Sb at 2.65 Å (of which 1 Sb is now 3.34 Å away), and lies 1.1 Å off the site.", "The defect's own relaxation in HSE06 gained 0.00 eV at +2, 0.01 eV at +1, 0.03 eV at 0, 0.03 eV at −1, 0.01 eV at −2, 0.01 eV at −3 and 0.02 eV at −4.", "At a charge of +1 the defect can capture an electron from the conduction-band bottom, which frees 0.78 eV. The atoms then move, by 3.2 amu^½ Å in mass-weighted distance, and give 0.19 eV to phonons, so the emission peaks at 0.60 eV. Of that relaxation, 0.02 eV is the correction for the cell's size, mostly for the ions' polarisation beyond it. The motion and its forces are only those within the cell. By the forces that set off that motion, the phonons' mean energy is 23 meV, and so the Huang–Rhys factor is 8.0. That makes the band 0.15 eV wide at half its height in the cold, and 0.24 eV at 300 K. The two states' parabolas cross 0.48 eV up, which is the classical barrier to capture without light. Any error in HSE06's gap passes into these energies. Stiff modes rule the phonons' mean energy, so the Huang–Rhys factor is a lower bound. This hybrid's light, as it's calculated here, wasn't checked against measurement.", "That near the valence-band top, and at so high a charge, (+2/+1) may not lie in the gap at all, given the error of the correction for the cell's size."], "on DD-RSH-CAM": ["Our DFT code then relaxed the perfect cell and seven of the defect's structures in DD-RSH-CAM, on the same lattice but without dispersion forces. The perfect cell's atoms hardly moved. The valence-band top and the gap of 1.47 eV are DD-RSH-CAM's by our DFT code for the crystal's own cell, whose atoms were relaxed likewise, but on a k-mesh and with its symmetry kept. That hardly changed the gap. DD-RSH-CAM's share of exact exchange falls from 100% at short range to 10% at long range, which is the inverse of the crystal's electronic permittivity, and is half way between at 0.4 Å.", "At each structure's end our DFT code searched for a lower electronic state, with the net spin free. The atoms were held in that search, so it can miss a state that is lower only once they have moved. For the states that count it found none more than 0.03 eV lower.", "With r²SCAN+rVV10, VASP also relaxed the states that are stable or nearly so in a larger supercell, of 96 atoms whose images lie 14.8 Å apart, and corrected them likewise. That changed their energies by +0.05 eV at +2, −0.02 eV at +1, −0.03 eV at 0 and +0.04 eV at −1. In that cell they and the perfect crystal were last relaxed with four k-points in place of one, which by itself changed their energies by up to 0.09 eV, except that a state with a trapped or a widely spread carrier kept one, and takes that change from a state without it. DD-RSH-CAM wasn't run in that cell, and its energies at those charges are given the same changes. Any other charge takes the change of the nearest one that was repeated.", "As the Fermi level rises through the gap, the defect's charge goes from +2 to +1, then 0. (+2/+1) lies 0.31 eV above the valence-band top and 1.16 eV below the conduction-band bottom. (+1/0) lies 0.66 eV above the valence-band top and 0.81 eV below the conduction-band bottom. No negative state was found to be stable in the gap (though the crossing (0/−1) lies only 0.28 eV inside the conduction band).", "Counting from the valence-band top, the study from r²SCAN+rVV10's energies, in HSE06's gap of 1.4 eV, has (+2/+1) at 0.28 eV; (+1/0) at 0.69 eV. That puts (+2/+1) 1.15 eV and (+1/0) 0.73 eV below HSE06's conduction-band bottom.", "At a charge of +2, it has 1 As at 2.44 Å and 3 Sb at 2.60 Å, where Al had 1 As at 2.51 Å and 3 Sb at 2.65 Å. At a charge of +1, with one unpaired electron and 37% of the atoms' spin on one As and one P, it has 3 Sb at 2.60 Å and 1 As at 2.63 Å, where Al had 1 As at 2.51 Å and 3 Sb at 2.65 Å. At a charge of 0, it has 3 Sb at 2.60 Å and 1 As at 2.81 Å, where Al had 1 As at 2.51 Å and 3 Sb at 2.65 Å.", "At a charge of −2 it can rearrange, but the best such structure that was found misses being stable by 0.60 eV where it comes nearest: it has 1 As at 2.52 Å, 1 Al at 2.59 Å and 2 Sb at 2.64 to 2.75 Å, where Al had 1 As at 2.51 Å and 3 Sb at 2.65 Å (of which 1 Sb is now 3.32 Å away), and lies 1.1 Å off the site.", "The defect's own relaxation in DD-RSH-CAM gained 0.00 eV at +2, 0.00 eV at +1, 0.02 eV at 0, 0.01 eV at −1, 0.01 eV at −2, 0.01 eV at −3 and 0.03 eV at −4.", "At a charge of +1 the defect can capture an electron from the conduction-band bottom, which frees 0.81 eV. The atoms then move, by 2.6 amu^½ Å in mass-weighted distance, and give 0.16 eV to phonons, so the emission peaks at 0.65 eV. Of that relaxation, 0.02 eV is the correction for the cell's size, mostly for the ions' polarisation beyond it. The motion and its forces are only those within the cell. By the forces that set off that motion, the phonons' mean energy is 22 meV, and so the Huang–Rhys factor is 7.2. That makes the band 0.14 eV wide at half its height in the cold, and 0.22 eV at 300 K. The two states' parabolas cross 0.65 eV up, which is the classical barrier to capture without light. Any error in DD-RSH-CAM's gap passes into these energies. Stiff modes rule the phonons' mean energy, so the Huang–Rhys factor is a lower bound. This hybrid's light, as it's calculated here, wasn't checked against measurement."]}, "run_times": ["HSE06 single point, with a search for lower states, in our DFT code, 2 runs (48 atoms): 87 to 131 s each on 8 vCPUs (AMD EPYC, Intel Xeon).", "HSE06 relaxation, with a search for lower states, in our DFT code (48 atoms): 15 s on one H200.", "HSE06 band edges of the host in our DFT code (8 atoms): 7 s on 16 vCPUs (AMD EPYC).", "HSE06 relaxation of the host's own cell in our DFT code (8 atoms): 12 s on 8 vCPUs (Intel Xeon).", "HSE06 band edges of the host in our DFT code (8 atoms): 7 s on 8 vCPUs (AMD EPYC).", "HSE06 relaxation, with a search for lower states, in our DFT code, 7 runs (48 atoms): 206 to 461 s each on 8 vCPUs (Intel Xeon).", "DD-RSH-CAM single point, with a search for lower states, in our DFT code, 2 runs (48 atoms): 87 to 124 s each on 8 vCPUs (AMD EPYC).", "DD-RSH-CAM relaxation, with a search for lower states, in our DFT code, 8 runs (48 atoms): 78 to 546 s each on 8 vCPUs (AMD EPYC, Intel Xeon).", "DD-RSH-CAM band edges of the host in our DFT code (8 atoms): 8 s on 16 vCPUs (AMD EPYC).", "DD-RSH-CAM relaxation of the host's own cell in our DFT code (8 atoms): 22 s on 8 vCPUs (Intel Xeon).", "DD-RSH-CAM band edges of the host in our DFT code (8 atoms): 44 s on 8 vCPUs (Intel Xeon).", "HSE06 single point of a reference in our DFT code, 2 runs (1 to 4 atoms): 9 to 11 s each on 8 vCPUs (AMD EPYC).", "r²SCAN+rVV10 single point, with a search for lower states, in our DFT code, 4 runs (48 atoms): 91 to 186 s each on 8 vCPUs (Intel Xeon).", "r²SCAN+rVV10 single point of a reference in our DFT code, 2 runs (1 to 4 atoms): 4 to 6 s each on 8 vCPUs (AMD EPYC, Intel Xeon).", "G₀W₀ of the host in our DFT code (8 atoms): 25 s on 16 vCPUs (Intel Xeon).", "G₀W₀ of a doped supercell in our DFT code, 2 runs (48 atoms): 47 to 49 s each on 16 vCPUs (AMD EPYC)."]}